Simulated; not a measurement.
{"formula": "LiPd4HgP", "space_group": "P4/mmm", "property": "Bader charges", "method": {"name": "r²SCAN, with Bader's analysis of the density", "program": "our DFT code", "known_error": "In our tests on over 100 crystals, our DFT code's and VASP's mean charges of an element differed by 0.01 e in the median, and by about 0.3 e at most, in perchlorates, where our DFT code's match a calculation with all the electrons."}, "notes": ["A Bader charge is not an oxidation state: in a salt it's usually smaller, and in an alloy it also counts how the atoms share the space.", "Our own script averages the atoms' charges, and gives any maximum of the density on a bond between two like atoms of a non-metal or metalloid to those atoms.", "Electrons between the atoms, as in an electride, count as an atom's unless the density has a maximum there.", "The values leave out spin–orbit coupling."], "values": {"mean_charges_e": {"Li": 0.87, "Pd": -0.17, "Hg": -0.25, "P": 0.05}, "mean_basin_volumes_Å3": {"Li": 3.4, "Pd": 17.6, "Hg": 22.3, "P": 12.6}}, "structure": {"cell": {"a": 3.947, "c": 6.967}, "sites": [["Li", "1a", 0, 0, 0], ["Pd", "4i", 0, 0.5, 0.2998], ["Hg", "1c", 0.5, 0.5, 0], ["P", "1b", 0, 0, 0.5]], "relaxed_in": "r²SCAN", "starting_structure": "a calculated one, made by putting other elements into a structure from the Materials Project or the Crystallography Open Database and relaxing it with the learned potential PET-OMat"}, "ground_state": {"method": "r²SCAN", "program": "our DFT code", "energy_above_hull_meV_per_atom": 19, "magnetic_order": "none"}, "run_times": {"this_property": ["Our DFT code, r²SCAN single point with Bader charges (7 atoms, 810 k-points): 23 s on 4 vCPUs (Intel Xeon)."]}}